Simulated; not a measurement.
{"material": "amorphous SiO₂/largely crystalline HfO₂ with an oxide layer of Mg, at 3.6×10¹⁴ cations/cm²", "family": "thinner and thicker dipole layers between amorphous silica and largely crystalline hafnia", "design": {"dopant": "Mg", "codopant": null, "share": 50, "cations": 4}, "added_cations_1e14_per_cm2": {"Mg": 3.63}, "method": "Learned potentials made this structure. NEP89 quenched the two films, and PET-MAD relaxed them, and then, with every mass set to 25 u, melted the middle of the stack at 5000 K, held it at 3200 K for 4.5 ps, cooled it to 1400 K in 9 ps and then to 100 K, and relaxed it. r²SCAN at 500 eV (PAW, Γ point, dipole correction) then relaxed it for up to 12 steps, towards 0.12 eV/Å. Atoms tagged 0 stayed where the potentials put them, and those tagged 2 moved as one body. The undoped stacks' and crystalline oxides' values were calculated beforehand in the DFT code, with the same PAW files. A threshold shift is the vacuum step of a blank, which is the same stack with a layer of HfO₂, less this stack's. The blank's layer has as many cations as this one. What HSE06 adds to the blank is taken from a blank with eight. No cell was tested for whether bonds still join the silica to the hafnia.", "check_against_measurements": "At this dose the method failed its check. With La, Al and Y, mean shifts from the blank were 0.165 V off, where predicting no shift gives 0.166, though the three came out in the measured order. From the stack with no layer, which wasn't the check's zero, they were 0.05 V off. The measured values were interpolated or scaled from other doses, and the other elements and quantities are unchecked at this one. Measured with Mg alone, in other stacks: −0.2 V (Ritzenthaler et al., ICICDT 2015) and −0.5 V (Sato et al., VLSI Symposium 2008), both at unknown doses.", "limits": "There is no silicon channel, gate metal or fixed charge, and the layer was put at the interface by hand. The potentials have no explicit long-range electrostatics. PET-MAD's energies favour large dipoles more than r²SCAN's do, so it probably exaggerates differences between layers. The slab's free faces can set its gap. The melt's height is fixed by an assumed volume for each oxide, which the added thickness mostly repeats.", "note": "This is one small glass. Its step scatters from glass to glass by 0.6 to 1.2 V, depending on the layer, so only the mean of many is a prediction. A state's shares are as the DFT code divides it among the atoms, and another division would give other shares.", "zero_of_the_shifts": "The blank only adds HfO₂ to HfO₂, which should shift nothing, yet its vacuum step lies 0.21 ± 0.05 V from that of the stack with no layer, for an unknown cause. So the zero of these shifts is unsure by about that much, and those from the blank were mostly more negative than the measured ones.", "threshold_shift_of_all_cells_V": {"mean": -0.235, "standard_error": 0.078, "cells": 127, "mean_from_the_stack_with_no_layer": -0.021}, "r2SCAN": {"vacuum_step_hafnia_less_silica_eV": -0.36, "slab_gap_eV": 3.68, "highest_filled_state_shares": {"O": 0.96, "Si": 0.0, "Hf": 0.04, "Mg": 0.0}, "lowest_empty_state_shares": {"O": 0.57, "Si": 0.13, "Hf": 0.25, "Mg": 0.05}, "threshold_shift_V": -0.303, "largest_force_left_eV_per_angstrom": 0.089, "dopants": {"Mg": {"effective_coordination_number": 3.9, "oxygen_bond_angstrom": 2.019, "share_of_its_oxygens_on_Si": 0.57, "share_of_its_oxygens_on_Hf": 0.79}}, "Si_O_Si_bridges": 42, "oxygens_on_one_Si": 12, "O_O_bonds": 0}, "structure_from_the_learned_potentials": {"cell_angstrom": [10.5, 10.5, 27.0], "elements": "O Si Si O Si Si O O O O O O O O Si Si O Si O O Si O Si O O O O O O O O O Si Si Si Si O Si O O O O O O O O O Si Si Si O O Si O Si Si Si O O Si O Si O O O O O O O O Si O O O O Hf O Hf Hf O O Hf O O Hf O O O O O O O O O Hf O O O O Hf Hf O Hf Hf Hf O O Hf O Hf O O Hf Hf Hf O Hf O Hf Hf O Hf O O O O O O O O O O O O Hf O O Hf O O Hf Hf O O Mg Mg O Mg O O Mg O", "tags": "00111101010010011110101010000111100000111001111110000100010111100000100121211221211121122222111212121221122221222221121211111112212111122221121211111111", "positions_angstrom": [[3.792, 8.636, 7.583], [7.759, 6.128, 5.85], [9.039, 0.998, 9.141], [3.375, 1.627, 13.386], [10.477, 8.8, 8.858], [2.019, 9.917, 11.126], [2.529, 9.743, 5.654], [4.043, 5.116, 9.766], [0.84, 8.974, 7.457], [9.759, 7.334, 8.958], [9.82, 1.981, 7.986], [0.315, 0.647, 5.966], [0.944, 9.141, 10.138], [5.934, 2.507, 5.56], [5.158, 8.145, 8.324], [4.184, 2.787, 12.621], [6.893, 5.304, 11.509], [3.084, 1.43, 8.946], [3.07, 3.648, 11.756], [5.305, 6.587, 7.942], [9.501, 2.23, 11.778], [7.894, 6.068, 7.461], [7.749, 5.49, 12.927], [7.062, 10.428, 5.514], [6.437, 3.366, 9.484], [6.581, 5.103, 5.402], [7.075, 1.338, 7.712], [5.059, 8.904, 5.276], [7.426, 7.683, 5.441], [5.164, 8.342, 9.935], [3.221, 8.918, 11.542], [5.39, 2.253, 11.738], [7.454, 4.21, 10.449], [0.003, 4.905, 5.989], [1.467, 10.311, 6.739], [2.9, 5.617, 5.783], [6.392, 8.9, 7.582], [5.436, 4.038, 5.867], [1.431, 5.039, 10.404], [5.154, 7.677, 12.756], [7.421, 1.059, 9.898], [0.161, 3.307, 5.836], [8.515, 2.015, 5.663], [7.289, 4.252, 13.906], [1.292, 10.399, 12.499], [9.918, 1.366, 10.475], [2.709, 2.975, 9.202], [5.875, 4.176, 14.768], [6.169, 1.83, 8.95], [7.073, 1.446, 6.093], [10.377, 5.223, 7.588], [4.625, 1.343, 8.291], [3.629, 8.592, 5.947], [8.65, 4.92, 9.618], [6.535, 8.962, 5.943], [9.963, 1.967, 6.366], [4.356, 5.309, 8.207], [0.236, 2.984, 12.441], [9.2, 5.596, 5.268], [2.796, 4.193, 10.26], [2.8, 0.602, 10.301], [4.814, 8.687, 11.515], [9.3, 9.949, 8.785], [1.372, 5.433, 5.315], [4.016, 4.548, 5.196], [2.956, 5.472, 7.408], [5.168, 4.098, 7.482], [2.117, 0.875, 7.812], [8.756, 1.277, 12.873], [3.246, 7.139, 5.375], [9.157, 5.873, 8.441], [4.645, 3.849, 13.777], [4.318, 7.314, 21.804], [8.062, 1.001, 16.852], [0.82, 10.128, 21.759], [3.995, 9.653, 16.56], [3.927, 8.276, 18.008], [0.82, 3.508, 20.269], [4.32, 8.76, 20.282], [9.415, 3.292, 15.725], [6.072, 4.923, 19.788], [2.532, 2.766, 17.414], [9.319, 5.513, 12.556], [7.431, 6.794, 13.818], [4.319, 3.507, 20.271], [6.166, 2.967, 15.815], [2.897, 4.815, 17.201], [6.072, 10.173, 19.798], [0.819, 4.874, 21.744], [7.817, 10.127, 21.759], [7.822, 4.875, 21.744], [2.57, 4.922, 19.788], [7.787, 3.346, 18.167], [7.46, 10.398, 14.588], [2.549, 6.783, 17.905], [7.817, 2.07, 21.8], [8.685, 8.252, 15.836], [7.817, 7.314, 21.803], [5.53, 5.615, 15.403], [6.069, 6.17, 21.374], [7.023, 8.768, 13.394], [4.318, 2.068, 21.802], [0.82, 8.762, 20.284], [8.833, 1.539, 15.067], [7.274, 9.657, 16.544], [2.57, 2.393, 19.987], [9.57, 7.647, 19.993], [7.82, 8.761, 20.283], [9.568, 10.174, 19.803], [6.249, 2.167, 17.617], [6.069, 7.647, 19.991], [2.569, 10.174, 19.8], [9.569, 6.168, 21.374], [9.568, 0.926, 21.383], [2.569, 6.169, 21.374], [0.904, 7.968, 18.088], [9.474, 4.217, 17.451], [0.82, 2.07, 21.799], [9.482, 7.498, 17.493], [6.069, 0.922, 21.381], [1.73, 5.614, 13.598], [0.631, 4.901, 12.203], [8.321, 5.905, 17.212], [0.338, 5.766, 16.7], [0.731, 3.318, 18.135], [2.753, 0.822, 16.628], [5.561, 0.277, 17.048], [9.568, 2.395, 19.989], [4.324, 10.126, 21.756], [5.884, 9.856, 11.983], [4.32, 4.873, 21.745], [4.426, 2.846, 18.124], [2.831, 6.942, 15.888], [0.018, 0.557, 14.797], [1.808, 5.121, 15.507], [9.57, 4.922, 19.787], [6.068, 2.394, 19.988], [7.818, 3.509, 20.27], [2.57, 7.648, 19.992], [3.152, 9.606, 14.784], [2.101, 0.795, 14.562], [2.569, 0.924, 21.382], [7.945, 8.661, 18.172], [0.82, 7.314, 21.803], [4.418, 7.165, 14.611], [9.973, 10.05, 13.036], [8.236, 3.142, 11.371], [7.134, 6.667, 15.803], [8.597, 8.944, 12.396], [5.768, 8.451, 15.638], [6.859, 1.054, 11.853], [1.968, 3.048, 15.479]]}, "structure_after_r2SCAN": {"cell_angstrom": [10.5, 10.5, 27.0], "elements": "O Si Si O Si Si O O O O O O O O Si Si O Si O O Si O Si O O O O O O O O O Si Si Si Si O Si O O O O O O O O O Si Si Si O O Si O Si Si Si O O Si O Si O O O O O O O O Si O O O O Hf O Hf Hf O O Hf O O Hf O O O O O O O O O Hf O O O O Hf Hf O Hf Hf Hf O O Hf O Hf O O Hf Hf Hf O Hf O Hf Hf O Hf O O O O O O O O O O O O Hf O O Hf O O Hf Hf O O Mg Mg O Mg O O Mg O", "tags": "00111101010010011110101010000111100000111001111110000100010111100000100121211221211121122222111212121221122221222221121211111112212111122221121211111111", "positions_angstrom": [[3.792, 8.636, 7.583], [7.759, 6.128, 5.85], [9.001, 0.947, 9.081], [3.363, 1.304, 13.192], [10.438, 8.787, 8.814], [1.986, 9.845, 11.066], [2.529, 9.743, 5.654], [4.042, 5.09, 9.764], [0.84, 8.974, 7.457], [9.738, 7.327, 8.949], [9.82, 1.981, 7.986], [0.315, 0.647, 5.966], [0.884, 9.108, 10.099], [5.934, 2.507, 5.56], [5.158, 8.145, 8.324], [4.163, 2.463, 12.421], [6.865, 5.145, 11.472], [3.093, 1.4, 8.942], [3.087, 3.456, 11.664], [5.305, 6.587, 7.942], [9.472, 2.048, 11.743], [7.894, 6.068, 7.461], [7.717, 5.264, 12.884], [7.062, 10.428, 5.514], [6.489, 3.319, 9.422], [6.581, 5.103, 5.402], [7.075, 1.338, 7.712], [5.059, 8.904, 5.276], [7.426, 7.683, 5.441], [5.148, 8.309, 9.921], [3.145, 8.793, 11.465], [5.311, 1.939, 11.421], [7.501, 4.122, 10.395], [0.003, 4.905, 5.989], [1.467, 10.311, 6.739], [2.9, 5.617, 5.783], [6.392, 8.9, 7.582], [5.436, 4.038, 5.867], [1.43, 4.943, 10.36], [5.06, 7.411, 12.639], [7.402, 0.957, 9.878], [0.161, 3.307, 5.836], [8.515, 2.015, 5.663], [7.333, 3.954, 13.79], [1.226, 10.264, 12.439], [9.898, 1.216, 10.425], [2.72, 2.948, 9.135], [5.92, 3.781, 14.631], [6.153, 1.772, 8.986], [7.073, 1.446, 6.093], [10.377, 5.223, 7.588], [4.625, 1.343, 8.291], [3.629, 8.592, 5.947], [8.684, 4.906, 9.618], [6.535, 8.962, 5.943], [9.963, 1.967, 6.366], [4.356, 5.309, 8.207], [0.216, 2.793, 12.405], [9.2, 5.596, 5.268], [2.812, 4.127, 10.225], [2.776, 0.549, 10.282], [4.729, 8.523, 11.5], [9.252, 9.911, 8.67], [1.372, 5.433, 5.315], [4.016, 4.548, 5.196], [2.956, 5.472, 7.408], [5.168, 4.098, 7.482], [2.117, 0.875, 7.812], [8.689, 1.073, 12.792], [3.246, 7.139, 5.375], [9.157, 5.873, 8.441], [4.74, 3.438, 13.594], [4.311, 6.718, 21.614], [8.056, 0.584, 16.789], [0.814, 9.532, 21.569], [3.934, 9.266, 16.421], [3.905, 7.812, 17.814], [0.813, 2.912, 20.079], [4.314, 8.164, 20.092], [9.442, 2.942, 15.6], [6.065, 4.327, 19.598], [2.523, 2.338, 17.267], [9.284, 5.381, 12.545], [7.3, 6.514, 13.792], [4.312, 2.912, 20.081], [6.248, 2.521, 15.607], [2.899, 4.378, 16.989], [6.065, 9.577, 19.608], [0.812, 4.278, 21.554], [7.811, 9.532, 21.568], [7.815, 4.279, 21.554], [2.563, 4.326, 19.598], [7.792, 2.904, 17.986], [7.412, 10.088, 14.513], [2.51, 6.341, 17.695], [7.81, 1.474, 21.61], [8.699, 7.945, 15.669], [7.81, 6.719, 21.613], [5.508, 5.18, 15.312], [6.062, 5.574, 21.184], [6.951, 8.482, 13.34], [4.311, 1.472, 21.612], [0.813, 8.166, 20.094], [8.793, 1.199, 15.005], [7.24, 9.274, 16.459], [2.564, 1.797, 19.797], [9.563, 7.051, 19.802], [7.813, 8.165, 20.093], [9.562, 9.578, 19.612], [6.234, 1.753, 17.442], [6.062, 7.051, 19.801], [2.562, 9.578, 19.61], [9.562, 5.573, 21.184], [9.561, 0.33, 21.193], [2.562, 5.574, 21.184], [0.909, 7.591, 17.907], [9.464, 3.832, 17.353], [0.813, 1.474, 21.609], [9.505, 7.123, 17.273], [6.062, 0.327, 21.191], [1.699, 5.291, 13.488], [0.551, 4.709, 12.103], [8.359, 5.514, 17.013], [0.392, 5.378, 16.635], [0.715, 2.842, 17.95], [2.704, 0.42, 16.522], [5.512, -0.111, 16.896], [9.562, 1.799, 19.799], [4.317, 9.53, 21.566], [5.789, 9.658, 12.039], [4.314, 4.278, 21.554], [4.421, 2.426, 17.939], [2.809, 6.506, 15.688], [-0.026, 0.231, 14.709], [1.763, 4.673, 15.356], [9.564, 4.326, 19.597], [6.061, 1.798, 19.798], [7.812, 2.913, 20.08], [2.563, 7.052, 19.802], [3.127, 9.296, 14.631], [2.073, 0.5, 14.42], [2.563, 0.329, 21.192], [7.879, 8.131, 17.989], [0.813, 6.718, 21.613], [4.416, 6.738, 14.467], [9.907, 9.777, 12.953], [8.299, 3.046, 11.289], [7.031, 6.316, 15.778], [8.502, 8.698, 12.308], [5.743, 8.068, 15.517], [6.815, 0.784, 11.802], [1.977, 2.603, 15.302]]}, "run_times": ["melt and quench of 2 cells with the learned potential PET-MAD, 64 runs (152 atoms): 2,771 to 5,399 s each on 4 vCPUs (AMD EPYC, Intel Xeon).", "r²SCAN relaxation, 128 runs (152 atoms): 72 to 537 s each on 16 vCPUs (AMD EPYC, Intel Xeon).", "HSE06 single point, 4 runs (152 atoms): 340 to 747 s each on 16 vCPUs (AMD EPYC, Intel Xeon)."]}